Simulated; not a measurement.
{"formula": "NaGaCr4S8", "space_group": "F-43m", "property": "relaxed structure and formation energy", "method": {"name": "r²SCAN", "program": "dft", "known_error": "On compounds other than oxides and halides in our tests, it missed measured formation enthalpies by 0.06 eV per atom and volumes by 1.6% on average. Its competing phases and elements may have used any of our builds. Put on one zero, their energies agreed within 0.13 meV per atom in nine of ten, but about one magnetic run in fifty ended in another state."}, "notes": ["A learned potential took the relaxation's first steps, and DFT finished it. No distortion of lower symmetry was looked for, except any that an order of spins or orbitals brings, so the crystal may be unstable against one.", "The hull is built from a list of measured and predicted phases of these elements, in the same method. Most of those were relaxed by a learned potential and then loosely by DFT, which in a few left the potential's cell as it was.", "In our tests the cohesive energies of 22 transition metals missed by 0.4 eV per atom on average, and a compound carries its elements' errors in proportion.", "A label such as S1 counts that element's sites, in the structure's order.", "Our list of phases has no other structure of this formula, so none was compared.", "Its gap is called direct or indirect in the zone of the magnetic cell, which is twice as large as the crystal's primitive cell and folds its bands.", "r²SCAN can choose the wrong magnetic order, or give one to a crystal that really has none."], "caution": "Some of these results are doubtful; see the notes after them.", "values": {"formation_energy_eV_per_atom": -1.049, "energy_above_hull_meV_per_atom": 25, "cohesive_energy_eV_per_atom": 4.01, "band_gap_eV": 1.6, "gap_is_direct": false, "least_direct_gap_eV": 1.69, "density_g_per_cm3": 3.5, "volume_Å3_per_atom": 18.88, "magnetic_order": "antiferromagnetic", "kind_of_order_is_decided_in_this_method": true, "net_moment_μB_per_formula_unit": 0.0, "dimensions_of_bonding": 3, "is_polar": false, "nearest_neighbours_Å": {"Ga–S": 2.34, "Cr–S": 2.35, "Na–S": 2.5}, "neighbours": {"Na": "4 S at 2.50 Å [NaS₄ tetrahedron]", "Ga": "4 S at 2.34 Å [GaS₄ tetrahedron]", "Cr": "6 S (3 at 2.35 and 3 at 2.51 Å) [CrS₆ octahedron, angles 83 to 96°]", "S1": "1 Ga at 2.34 Å and 3 Cr at 2.51 Å", "S2": "3 Cr at 2.35 Å and 1 Na at 2.50 Å"}, "shortest_distances_of_other_pairs_Å": {"Cr–Cr": 3.49}, "lowest_mixture_of_other_formulas": [{"formula": "Cr2S3", "space_group": "R-3", "share_of_atoms": 0.357, "formation_energy_eV_per_atom": -1.044, "structure_is_from": "the Materials Project"}, {"formula": "GaCrS3", "space_group": "Pnma", "share_of_atoms": 0.357, "formation_energy_eV_per_atom": -0.949, "structure_is_by_analogy": true}, {"formula": "NaCrS2", "space_group": "R-3m", "share_of_atoms": 0.286, "formation_energy_eV_per_atom": -1.269, "structure_is_from": "the Materials Project"}], "energy_above_that_mixture_meV_per_atom": 25}, "structure": {"cell": {"a": 10.188}, "sites": [["Na", "4a", 0, 0, 0], ["Ga", "4c", 0.25, 0.25, 0.25], ["Cr", "16e", 0.6289, 0.6289, 0.6289], ["S", "16e", 0.3827, 0.3827, 0.3827], ["S", "16e", 0.8583, 0.8583, 0.8583]], "relaxed_in": "r²SCAN", "before_relaxation": {"source": "a calculated one, made by putting other elements into a structure from the Materials Project or the Crystallography Open Database and relaxing it with the learned potential PET-OMat", "space_group": "F-43m", "cell": {"a": 10.226}, "sites": [["Na", "4a", 0, 0, 0], ["Ga", "4c", 0.25, 0.25, 0.25], ["Cr", "16e", 0.6292, 0.6292, 0.6292], ["S", "16e", 0.3844, 0.3844, 0.3844], ["S", "16e", 0.8576, 0.8576, 0.8576]]}}, "notes_on_the_results": {"notes": ["Through its 4 S, Na shares corners with 12 Cr. Through its 4 S, Ga shares corners with 12 Cr. Through its 6 S, Cr shares edges with 6 Cr, and corners with 3 Na and 3 Ga.", "The formation energy is relative to bcc Na, α-Ga, antiferromagnetic bcc Cr and orthorhombic S₈.", "Without a U, the gap in r²SCAN of a compound with moments on an open d shell can be several times too narrow."]}, "run_times": {"relaxation_and_ground_state": ["The learned potential PET-OMat, first guess at the structure, which DFT may not use (14 atoms): 7 s on 4 vCPUs (AMD EPYC).", "r²SCAN single point, 10 runs: from 6 s (14 atoms, 4×4×4 k-mesh, light settings) to 43 s (14 atoms, 6×6×6 k-mesh, spin-polarised) on 4 vCPUs (Intel Xeon), summing to 3.3 min.", "r²SCAN single point, 2 runs (28 atoms, spin-polarised): 9 s (32 k-points, light settings) and 26 s (108 k-points) on 16 vCPUs (Intel Xeon).", "r²SCAN relaxation, 2 runs (spin-polarised): 16 s (14 atoms, 4×4×4 k-mesh, 6 steps) and 22 s (28 atoms, 36 k-points, 5 steps) on 16 vCPUs (Intel Xeon).", "r²SCAN single point with band energies, 2 runs (28 atoms, 108 k-points, spin-polarised): 33 s (bands at 29 k-points) and 49 s (bands at 15 k-points) on 16 vCPUs (Intel Xeon).", "Together these used 55 vCPU-minutes."]}}